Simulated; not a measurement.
{"formula": "MnFeAl2", "space_group": "P4/mmm", "property": "core-level binding energy in X-ray photoemission", "of": {"line": "Al 2p3/2"}, "method": {"name": "HSE06 without the valence electrons' spin–orbit coupling, with a core electron lifted to the Fermi level on one atom in a supercell of 32 atoms, and the valence electrons relaxed (ΔSCF)", "program": "dft", "known_error": "In our tests without moments, this calculation in HSE06 missed 25 measured lines of B to Ti by 0.45 eV on average, mostly on the low side."}, "notes": ["The spins were started in the crystal's antiferromagnetic order.", "The energies are the calculation's own, with no measured line to set their scale. In the supercell, the DFT code's search for a lower state of the electrons was off. Satellites, vibrations and surfaces are left out.", "The remaining notes are on the crystal's structure and ground state.", "r²SCAN can give a metal moments that are too large, or that the real one lacks, and can choose the wrong order."], "values": {"binding_energy_from_the_fermi_level_eV": 72.2, "counted_from": "the Fermi level"}, "structure": {"cell": {"a": 3.812, "c": 3.677}, "sites": [["Mn", "1a", 0, 0, 0], ["Fe", "1c", 0.5, 0.5, 0], ["Al", "2e", 0, 0.5, 0.5]], "relaxed_in": "r²SCAN", "starting_structure": "a calculated one from the Alexandria database"}, "ground_state": {"method": "r²SCAN", "program": "dft", "energy_above_hull_meV_per_atom": 0, "magnetic_order": "antiferromagnetic"}, "notes_on_the_results": {"notes": ["The same calculation in plain r²SCAN gives 73.76 eV. Part of that difference is the core's own, and alike in all of the element's crystals."]}, "run_times": {"this_property": ["HSE06 single point (8 atoms, 300 k-points, spin-polarised): 67 s on 16 vCPUs (Intel Xeon).", "HSE06 ΔSCF core-level binding energy from a ground state and a core-hole run (32 atoms, 75 k-points, spin-polarised): 1.9 h on 32 vCPUs (Intel Xeon).", "r²SCAN single point (8 atoms, 300 k-points, spin-polarised): 12 s on 4 vCPUs (Intel Xeon).", "r²SCAN ΔSCF core-level binding energy from a ground state and a core-hole run (32 atoms, 75 k-points, spin-polarised): 3.6 min on 16 vCPUs (Intel Xeon).", "Together these used 62 vCPU-hours."]}}